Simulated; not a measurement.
{"material": "amorphous Hf₇₃La₂₁Ti₆ oxide", "nominal_atomic_percent": {"Hf": 25.22, "La": 7.25, "O": 65.46, "Ti": 2.07}, "how_its_cells_were_made": "The learned potential PET-MAD-S 1.6 cooled 6 melts of about 100 atoms (starting temperature 4200 to 4500 K) at 93 to 99 K/ps, with its pressure corrected to DFT's, to 45% of their starting temperature, and then to 300 K in a few ps. VASP, in r²SCAN+rVV10 without spin, then relaxed each glass's atoms and volume at 0 K. Springs kept the hot anions from pairing. So fast a quench leaves more disorder than a real glass has, and the composition may really crystallise or unmix.", "cell": "Number 5 of 6. One cell's values scatter about the glass's.", "atoms_in_the_cell": {"Hf": 25, "La": 6, "O": 65, "Ti": 3}, "structure": {"method": "A learned potential's quench, last relaxed in r²SCAN+rVV10 by our DFT code.", "cubic_cell_side_angstrom": 10.928, "positions_angstrom": {"Hf": [[1.0, 4.17, 7.87], [1.1, 8.72, 10.92], [8.79, 3.2, 2.08], [6.48, 9.97, 9.42], [5.62, 7.81, 3.51], [9.46, 9.07, 8.49], [10.3, 6.74, 2.99], [10.05, 5.9, 10.15], [7.85, 8.73, 1.07], [3.46, 0.21, 3.65], [4.28, 0.64, 0.51], [7.28, 5.72, 1.13], [4.46, 7.56, 7.18], [2.53, 5.8, 5.16], [1.07, 9.37, 6.19], [9.06, 3.01, 9.09], [0.87, 0.56, 9.18], [9.19, 0.7, 0.41], [9.9, 6.22, 6.62], [2.62, 1.89, 6.28], [6.64, 0.1, 2.89], [3.64, 10.66, 8.6], [4.51, 7.44, 10.75], [6.22, 5.43, 5.54], [8.5, 3.27, 5.83]], "La": [[4.56, 3.81, 2.34], [0.88, 3.39, 3.38], [4.69, 3.51, 9.23], [8.35, 9.15, 5.38], [0.24, 10.77, 2.85], [6.1, 1.02, 6.62]], "O": [[10.55, 10.01, 4.94], [0.81, 6.22, 0.37], [10.8, 3.91, 9.74], [4.42, 9.65, 10.31], [9.01, 4.78, 0.67], [10.57, 8.15, 6.9], [8.24, 5.27, 5.82], [7.27, 0.27, 4.79], [8.19, 2.41, 10.79], [10.48, 8.04, 9.92], [4.61, 2.62, 0.3], [2.9, 8.17, 1.03], [7.91, 1.35, 2.11], [10.84, 10.36, 7.78], [2.35, 10.79, 6.95], [3.75, 7.11, 8.96], [3.71, 5.62, 0.62], [2.61, 7.83, 6.3], [1.73, 1.35, 4.39], [8.55, 7.09, 2.11], [0.27, 10.56, 0.12], [4.85, 9.73, 3.53], [0.48, 8.43, 2.05], [10.4, 1.89, 1.63], [4.95, 1.24, 2.5], [8.41, 9.86, 10.22], [6.41, 10.31, 0.84], [0.07, 5.97, 8.34], [8.4, 4.98, 8.96], [10.01, 3.76, 7.1], [2.72, 0.19, 1.77], [2.12, 9.49, 4.04], [7.74, 10.05, 7.73], [7.88, 2.29, 7.56], [1.95, 9.57, 9.28], [6.21, 8.01, 9.59], [2.52, 4.32, 9.34], [4.29, 5.81, 6.05], [2.79, 1.0, 10.0], [9.29, 2.73, 4.12], [6.44, 3.42, 5.56], [6.15, 7.69, 5.47], [1.17, 2.09, 7.84], [2.08, 3.62, 1.39], [4.25, 1.29, 5.14], [5.99, 7.51, 1.39], [10.1, 4.81, 2.9], [5.5, 0.78, 9.38], [4.05, 1.72, 7.68], [9.96, 1.22, 9.49], [1.34, 6.58, 3.56], [2.95, 4.31, 3.92], [6.94, 3.98, 2.04], [8.45, 7.38, 7.82], [7.27, 9.04, 3.16], [2.51, 3.88, 6.49], [0.68, 5.42, 5.88], [5.03, 9.56, 7.6], [6.04, 6.02, 7.63], [9.63, 7.2, 4.73], [3.69, 7.18, 3.68], [6.01, 5.78, 3.57], [8.27, 7.04, 10.61], [9.17, 10.04, 1.79], [6.07, 5.51, 10.4]], "Ti": [[2.1, 4.88, 0.16], [2.3, 8.02, 2.85], [7.19, 6.4, 8.99]]}}, "density": {"method": "The volume that VASP's r²SCAN+rVV10 gave after the learned potential's quench.", "known_error": "It was 4% from the measured density (root mean square) in 45 oxide glasses and dense films.", "g_per_cm3": 8.24}, "thermal_conductivity": {"method": "Calculated by the harmonic theory of Allen and Feldman, in r²SCAN+rVV10 without spin, by our plane-wave PAW DFT code. That relaxed the cell's atoms again at its volume, to 0.003 eV/Å, and found its force constants by perturbation theory, at 500 eV and Γ. They were interpolated to 4×4×4 wavevectors, with the long-ranged forces of the Born charges. A mode's diffusivity sums its couplings to the others by the heat flux, and we gave that sum's delta function a Gaussian's standard deviation of 1.1 meV, which is four spacings of the lower half of the modes. The modes have Bose–Einstein statistics, and the structure is frozen at every temperature. Anharmonicity, the long free paths of sound waves, any electrons' heat and a film's interfaces are left out.", "known_error": "It usually reads low, and it failed its check on films. For about 55 bulk oxide glasses at room temperature, it gave a median 0.8 of the measured value, and 0.65 to 1.1 for eight in ten. About a quarter of those were measured as diffusivities, which we multiplied by our own heat capacities. For 19 oxide and nitride films the median was 0.8 too, but that range was 0.5 to 1.6, and it predicted the changes between one laboratory's films no better than assuming none. In–Zn and In–Ga–Zn oxides read 0.45 to 0.75, and no oxide of Hf or Zr could be checked. Other temperatures are nearly unchecked, and the cold values can be much lower still, as Si₃N₄'s was at 100 K.", "cautions": ["Some of these results are doubtful; see the notes after them."], "at_300_k_w_per_m_k": 0.792, "along_x_y_and_z_at_300_k_w_per_m_k": [0.853, 0.752, 0.772], "by_temperature_w_per_m_k": {"100 K": 0.402, "150 K": 0.546, "200 K": 0.655, "250 K": 0.735, "300 K": 0.792, "400 K": 0.864, "500 K": 0.904, "600 K": 0.927}, "notes_on_the_results": {"cautions": ["In this cell, some interpolated modes away from Γ are imaginary, and are left out."]}}, "dielectric_response": {"method": "Perturbation theory in r²SCAN+rVV10 by our DFT code, on a shifted 2×2×2 mesh, with the ions' part from the harmonic modes at Γ. One soft mode can dominate that part in a cell.", "known_error": "These weren't themselves checked against measurements. In 356 oxide cells both constants were a median 2% above those of a method in VASP, whose static constant erred by about 25% against measured oxides. That one was 1.6 to 1.8 times too high for five of nine films with much La or Zr, and only 0.4 to 0.6 of the four highest measured constants, those of Nb₂O₅, SrTa₂O₆, LaLuO₃ and a bismuth borate.", "electronic_dielectric_constant": 4.34, "static_dielectric_constant": 22.6, "mean_born_charges_e": {"Hf": 4.93, "La": 4.37, "O": -2.51, "Ti": 4.58}}, "run_times": ["r²SCAN+rVV10 relaxation, perturbation theory with a field and Allen–Feldman sums in our DFT code (99 atoms): 795 s on 16 vCPUs (AMD EPYC)."]}